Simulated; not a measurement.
{"formula": "FeVO4·H2O", "space_group": "P-1", "property": "magnetic ordering temperature, exchange couplings and magnons", "method": {"name": "r²SCAN+U (U = 2.5 eV on Fe and 1 eV on V) fit to collinear orders' energies, with a classical Monte Carlo", "program": "The DFT code and UppASD 6.0.2", "known_error": "On oxides and fluorides with a U it was mostly too low, and came within a quarter of the measured ordering temperature for 7 of 9 in our first test but only 1 of 11 in a second, where it gave 0.1 to 2 times the measured one, and it was far too high for a ferromagnetic iodide."}, "notes": ["These values belong to the calculated collinear order, which may well not be the real one, and another order would have others.", "The couplings are from the energies of collinear orders, with the relaxed crystal held. 23 runs were made, in cells of up to 36 atoms. The k-meshes have 24 to 60 points.", "The model leaves out anisotropy, which can hold a collinear order against a small gain.", "The Curie–Weiss temperature is much rougher than an ordering temperature, and can have the wrong sign where couplings compete.", "A coupling's neighbours are the number of such pairs that an atom of its first site has, on average.", "With the same couplings, quantum spins S would have mean-field and Curie–Weiss temperatures (S + 1)/S times as large as these classical ones.", "With a U the couplings and magnons may still be too strong. Classical spins order too low, which can hide that in the temperature.", "The remaining notes are on the crystal's structure and ground state.", "In our tests on oxides, the gap in r²SCAN with a U missed measured ones by 0.5 eV on average, and was about as often too wide as too narrow.", "r²SCAN+U can choose the wrong magnetic order, or give one to a crystal that really has none."], "caution": "Some of these results are doubtful; see the notes after them.", "values": {"neel_temperature_K": null, "mean_field_temperature_K": null, "curie_weiss_temperature_K": -49, "model_keeps_the_order": false, "magnon_bandwidth_meV": null, "mean_spins_with_what_they_induce_μB": {"Fe": 5.0}, "chief_couplings": [{"pair": "Fe–Fe", "distance_Å": 3.19, "neighbours": 1, "spins": "opposed", "J_meV": -3.19}, {"pair": "Fe–Fe", "distance_Å": 4.95, "neighbours": 1, "spins": "opposed", "J_meV": -0.87}, {"pair": "Fe–Fe", "distance_Å": 5.18, "neighbours": 2, "spins": "half opposed", "J_meV": -1.02}, {"pair": "Fe–Fe", "distance_Å": 5.22, "neighbours": 1, "spins": "opposed", "J_meV": -0.86}, {"pair": "Fe–Fe", "distance_Å": 5.48, "neighbours": 2, "spins": "opposed", "J_meV": -1.59}, {"pair": "Fe–Fe", "distance_Å": 5.53, "neighbours": 1, "spins": "parallel", "J_meV": -0.59}, {"pair": "Fe–Fe", "distance_Å": 5.65, "neighbours": 2, "spins": "parallel", "J_meV": -0.23}, {"pair": "Fe–Fe", "distance_Å": 5.89, "neighbours": 1, "spins": "parallel", "J_meV": -0.18}, {"pair": "Fe–Fe", "distance_Å": 6.61, "neighbours": 2, "spins": "opposed", "J_meV": -0.14}, {"pair": "Fe–Fe", "distance_Å": 6.65, "neighbours": 2, "spins": "parallel", "J_meV": -0.57}]}, "structure": {"cell": {"a": 5.478, "b": 5.654, "c": 6.654, "alpha": 100.65, "beta": 95.08, "gamma": 107.22}, "sites": [["Fe", "2i", 0.1354, 0.2206, 0.2006], ["V", "2i", 0.2407, 0.3772, 0.7454], ["O", "2i", 0.1192, 0.2631, 0.4956], ["O", "2i", 0.1237, 0.1365, 0.8811], ["O", "2i", 0.1456, 0.6334, 0.8353], ["O", "2i", 0.4095, 0.0344, 0.237], ["O", "2i", 0.4276, 0.5294, 0.2221], ["H", "2i", 0.3709, 0.8507, 0.2063], ["H", "2i", 0.4206, 0.8892, 0.8003]], "relaxed_in": "r²SCAN+U (U = 2.5 eV on Fe and 1 eV on V)", "starting_structure": "a measured one from the Crystallography Open Database"}, "ground_state": {"method": "r²SCAN+U", "program": "dft", "energy_above_hull_meV_per_atom": 0, "magnetic_order": "antiferromagnetic"}, "notes_on_the_results": {"notes": ["They are fitted to E = −Σ J e·e over pairs of unit vectors, so a positive J favours parallel spins. There are 12 couplings, out to 6.7 Å, which take in those of longer bonds. Of the couplings, 1 is too small to tell from none, and taken as none. The fit misses the energies by 0.09 meV per spin, where those energies span 9.7 meV per spin.", "All of one atom's couplings add up to: Fe +6.14 meV. In such a sum each counts as positive where it favours this order. In the model, parallel spins lie 9.5 meV per spin above this order, with the structure held.", "Cooled in UppASD, the model ends in a spiral or canted state, 0.26 meV per spin below this order. That gain is 7.8% of the cooled state's energy. In that state the Fe–Fe pairs at 5.18 Å that are parallel in this order have a mean cosine of −0.78, and the Fe–Fe pairs at 5.22 Å that are opposed in this order have a mean cosine of +0.61.", "In a classical Monte Carlo (UppASD) the cooled state orders at 8.5 K, against 26 K in mean field. Since that state isn't the collinear order that was calculated, neither of its temperatures is given as a value."]}, "run_times": {"this_property": ["r²SCAN+U single point, 23 runs (spin-polarised): from 9 s (18 atoms, 60 k-points) to 64 s (36 atoms, 36 k-points) on 16 vCPUs, summing to 7.0 min.", "UppASD, classical Heisenberg Monte Carlo temperature scan with the model's ground state (4 spins and 30 couplings per cell, supercells of some thousands of spins): 48 s on 16 vCPUs (AMD EPYC).", "Together these used 2.1 vCPU-hours."]}}